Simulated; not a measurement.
{"formula": "Fr2RbMoF6", "space_group": "Fm-3m", "property": "band gap", "method": {"name": "HSE06, without phonons or spin–orbit coupling", "program": "dft", "known_error": "In our one test on a magnet of a 4d or 5d metal HSE06's gap was about 2 eV wider than the measured one, and in 44 magnetic insulators of 3d metals it missed by 0.7 eV on average."}, "notes": ["The least direct gap is taken within one spin.", "Excitations within a partly filled d shell can absorb light far below this gap.", "Spin–orbit coupling, which is left out, may change this gap.", "An atomic sphere holds only a third to three quarters of a 4d or 5d ion's spin.", "The remaining notes are on the crystal's structure and ground state.", "Nearly all the compounds of Fr from which the hull is built are copies of like elements' compounds, so a missing competing phase is likelier than usual.", "The gap in r²SCAN+U may be too narrow, but a U on Mo or W can also open a gap in a crystal that is really a metal.", "r²SCAN+U can choose the wrong magnetic order, or give one to a crystal that really has none."], "caution": "The crystal's structure or ground state is in some doubt; see the notes after the results.", "values": {"band_gap_eV": 3.68, "gap_type": "indirect", "valence_top_at": "X", "conduction_bottom_at": "Γ", "least_direct_gap_eV": 3.76, "least_direct_gap_at": "Γ", "band_gap_with_spin_orbit_eV": null, "sizes_of_the_largest_moments_within_atomic_spheres_μB": {"Mo": 1.74}}, "structure": {"cell": {"a": 9.487}, "sites": [["Fr", "8c", 0.25, 0.25, 0.25], ["Rb", "4a", 0, 0, 0], ["Mo", "4b", 0.5, 0.5, 0.5], ["F", "24e", 0.2821, 0, 0]], "relaxed_in": "r²SCAN+U (U = 2.7 eV on Mo)", "starting_structure": "a guess, made by putting other elements into another crystal's structure, with its cell estimated from like compounds, by learned potentials and a fit to DFT's volumes"}, "ground_state": {"method": "r²SCAN+U", "program": "dft", "energy_above_hull_meV_per_atom": 0, "band_gap_eV": 3.81, "band_gap_with_spin_orbit_eV": 3.78, "magnetic_order": "ferromagnetic", "kind_of_order_is_decided_in_this_method": false}, "notes_on_the_results": {"notes": ["Both edges belong to the majority spin.", "HSE06 with spin–orbit coupling isn't set up here for magnets. The change that the coupling makes in r²SCAN+U would leave a gap of 3.64 eV, but what it does to this partly filled shell there needn't hold in HSE06.", "The remaining notes are on the crystal's structure and ground state.", "The magnetic order is undecided, since the lowest states are too close to rank with confidence.", "The gap depends on the order: in r²SCAN+U and on the same k-points, another state, with opposed spins and no net moment, has a gap that is 0.07 eV wider."]}, "run_times": {"this_property": ["HSE06 single point with band energies (10 atoms, 3×3×3 k-mesh, bands at 3 k-points, spin-polarised): 28 s on 16 vCPUs (Intel Xeon).", "PBEsol+U single point (10 atoms, 16 k-points, spin-polarised): 4 s on 4 vCPUs (AMD EPYC).", "HSE06 single point (10 atoms, 3×3×3 k-mesh, spin-polarised): 8 s on 16 vCPUs (AMD EPYC).", "Together these used 9.9 vCPU-minutes."]}}